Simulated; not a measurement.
{"formula": "BiAuOTe", "space_group": "P4/nmm", "property": "surface energy and band edges", "of": {"face": "(0 0 1)", "termination": "half a plane of Au, with Te at 2.10 Å beneath it as cut"}, "method": {"name": "r²SCAN on a slab, with HSE06 for the band edges that are marked so", "program": "dft", "known_error": "In our tests on ten faces, ionisation energies were on average 0.4 eV off in HSE06 and 0.8 in r²SCAN, and up to 1.1 and 1.7 too low (MgO), and seven faces' affinities 0.3 and 0.4 eV off on average, and up to 0.9 and 1.2; the surface energy is untested."}, "notes": ["The band edges given are the crystal's own.", "The surface stress is rough: in our test on one face of a metal, it went from 0.8 to 1.9 N/m with the mesh and the thickness.", "The cut leaves half of one plane on each side, and a face that ends in a whole plane can have very different values.", "The cut breaks 24.3 Au–Te (2.92 Å) bonds per nm², besides 12.2 Au–Au (2.87 Å) contacts, for the two new faces together.", "The slab is bare and stoichiometric. A learned potential (PET-OMat) chose its cut and starting positions, from which r²SCAN relaxed it, with its middle held. A reconstruction may have been missed.", "The remaining notes are on the crystal's structure and ground state.", "The ground state's two gaps alone don't show whether spin–orbit coupling has inverted the bands.", "Without spin–orbit coupling, the gap in r²SCAN of a compound of Pb, Bi or Po can be far wider than the real one, as it is in PbTe and Bi₂Te₃.", "With spin–orbit coupling a gap in r²SCAN is usually too narrow, unless the bands are inverted, so it needn't be nearer the real one than the gap without."], "caution": "Some of these results are doubtful; see the notes after them.", "values": {"surface_energy_J_per_m2": null, "ionisation_energy_eV": 5.1, "electron_affinity_eV": 4.85, "ionisation_energy_hse06_eV": 5.27, "electron_affinity_hse06_eV": 4.75, "work_function_eV": 4.78, "gap_at_face_eV": 0.0, "tensile_surface_stress_averaged_over_directions_N_per_m": -4.1, "outer_atoms_move_out_from_slab_middle_A": {"Au": -1.61}}, "structure": {"origin_choice": 2, "cell": {"a": 4.054, "c": 10.251}, "sites": [["Bi", "2c", 0.25, 0.25, 0.3812], ["Au", "2a", 0.75, 0.25, 0], ["O", "2b", 0.75, 0.25, 0.5], ["Te", "2c", 0.25, 0.25, 0.795]], "relaxed_in": "r²SCAN", "starting_structure": "a calculated one from the Open Quantum Materials Database", "slab": {"atoms": 48, "thickness_A": 30.8, "surface_cell": {"a": 5.73, "b": 5.73, "gamma": 90.0}}}, "ground_state": {"method": "r²SCAN", "program": "dft", "energy_above_hull_meV_per_atom": 99, "magnetic_order": "none"}, "notes_on_the_results": {"notes": ["Relaxed in a learned potential, the crystal would itself distort in this face's cell. That may have lowered the surface energy by up to 0.14 J/m², so it isn't given as a value. The slab's free planes may have distorted too, so its other values are less sure.", "Relaxing moves Au atoms by up to 1.6 Å, so the values are of a face that has rearranged, and may no longer end as it was cut.", "The face has states of its own at the Fermi level. Moments or a larger reconstruction could open a gap and lower the energy.", "HSE06 was run on a mesh that is coarse for a slab with no gap, so its band edges are less sure.", "The values leave out spin–orbit coupling, which takes the crystal's gap from 0.25 to 0.11 eV, and can move both band edges. If it inverts the bands, the real face may have states that cross the gap."]}, "run_times": {"this_property": ["The learned potential PET-OMat, first guess at the structure, which DFT may not use (8 atoms): 13 s on 4 vCPUs (AMD EPYC).", "The learned potential PET-OMat, screening and relaxations of candidate slabs, 3 runs (at most 128 atoms): from 50 s (1 face) to 7.4 min (12 faces) on 16 vCPUs, summing to 9.8 min.", "r²SCAN relaxation in a fixed cell, 9 runs (cell with vacuum): from 36 s (32 atoms, 12 k-points, 6 steps) to 3.4 min (48 atoms, 27 k-points, 10 steps) on 16 vCPUs (Intel Xeon), summing to 11 min.", "r²SCAN single point, 8 runs (cell with vacuum): from 17 s (32 atoms, 6 k-points) to 2.0 min (48 atoms, 70 k-points) on 16 vCPUs (Intel Xeon), summing to 7.0 min.", "r²SCAN single point, 5 runs: from 12 s (16 atoms, 100 k-points) to 2.5 min (8 atoms, 1,470 k-points) on 4 vCPUs (Intel Xeon), summing to 5.5 min.", "r²SCAN single point with band energies, 3 runs (48 atoms, cell with vacuum): from 95 s (25 k-points, bands at 28 k-points) to 2.5 min (70 k-points, bands at 21 k-points) on 16 vCPUs (Intel Xeon), summing to 6.0 min.", "r²SCAN single point with band energies (8 atoms, 147 k-points, bands at 1 k-point): 7 s on 4 vCPUs (Intel Xeon).", "HSE06 single point with band energies, 2 runs (8 atoms, 147 k-points): 30 s (bands at 5 k-points) and 43 s (bands at 6 k-points) on 16 vCPUs.", "HSE06 single point, 3 runs (32 atoms, cell with vacuum): from 78 s (9 k-points) to 3.4 min (10 k-points) on 16 vCPUs (Intel Xeon), summing to 6.9 min.", "Together these used 12 vCPU-hours.", "These runs were for 4 cuts of its faces together."]}}